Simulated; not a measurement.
{"formula": "CuZrF6", "space_group": "P-1", "property": "refractive index and optical absorption", "method": {"name": "r²SCAN by independent particles, moved to HSE06's gap, without excitons, local fields, phonons or spin–orbit coupling", "program": "dft", "known_error": "We have no test on magnets, and in our tests on 54 other crystals with direct gaps over 1.2 eV, it missed the refractive index measured below the gap by 3% on average."}, "notes": ["The onsets share the error of HSE06's gap. In our tests on 44 magnetic insulators of 3d metals, HSE06 missed the measured gap, mostly an edge of absorption, by 0.7 eV on average, and was usually too wide.", "The remaining notes are on the crystal's structure and ground state.", "r²SCAN can choose the wrong magnetic order, or give one to a crystal that really has none."], "caution": "Some of these results are doubtful; see the notes after them.", "structure": {"cell": {"a": 5.218, "b": 5.287, "c": 5.51, "alpha": 62.32, "beta": 89.77, "gamma": 62.03}, "sites": [["Cu", "1a", 0, 0, 0], ["Zr", "1f", 0.5, 0, 0.5], ["F", "2i", 0.1414, 0.1042, 0.2429], ["F", "2i", 0.2386, 0.1133, 0.7524], ["F", "2i", 0.3823, 0.4767, 0.2623]], "relaxed_in": "r²SCAN", "starting_structure": "a calculated one from the Materials Project"}, "values": {"refractive_index_at_long_wavelengths": 1.46, "electronic_permittivity": 2.14, "refractive_index_at_589_nm": 1.47, "refractive_index_at_589_nm_by_polarisation": {"at 48° from a": 1.46, "at 17° from c": 1.48, "at 46° from a": 1.49}, "birefringence_at_long_wavelengths": 0.027, "birefringence_at_589_nm": 0.028, "abbe_number": 82, "onset_of_direct_absorption_at_1_per_μm_eV": 4.78, "onset_above_band_gap_eV": 0.06, "onset_of_direct_absorption_at_10_per_μm_eV": 6.5, "direct_absorption_at_589_nm_per_μm": 0, "efficiency_of_an_ideal_solar_cell_0.5_μm_thick_by_direct_absorption_percent": 0.0}, "ground_state": {"method": "r²SCAN", "program": "dft", "energy_above_hull_meV_per_atom": 44, "magnetic_order": "antiferromagnetic"}, "notes_on_the_results": {"notes": ["Every transition is moved up by 3.54 eV, which makes the least direct gap 4.73 eV, as in HSE06. That is also its band gap, to within 0.02 eV.", "The transition across r²SCAN's least direct gap is forbidden or nearly so: its Kane energy 2|p|²/m is under 0.01 eV. No transition at that point up to 3.0 eV higher has a mean Kane energy of 1 eV.", "Some polarisation reaches 1 per μm at 4.75 eV, and each has done so by 5.71 eV. But they don't all reach it at once until 8.20 eV.", "Up to 12 eV, the mean ε₂, smoothed, has 6 peaks, of which the lowest in energy and the most prominent are 0.12 at 5.7 eV, 0.40 at 6.6 eV, 1.6 at 9.8 eV and 3.5 at 11.7 eV.", "The shift exceeds the gap that it corrects, so the strength of the absorption near the edge is uncertain. Where that absorption is strong, the index is uncertain too, even at long wavelengths. In a magnet one shift for all transitions is crude, and those within an ion's own shell, which colour many such crystals, are missing.", "The remaining notes are on the crystal's structure and ground state.", "The crystal's relaxation began in space group R-3 with 8 atoms in the primitive cell, and didn't keep that symmetry.", "Without a U, the gap in r²SCAN of a compound with moments on an open d shell can be several times too narrow."]}, "run_times": {"this_property": ["HSE06 single point with band energies (16 atoms, 32 k-points, bands at 3 k-points, spin-polarised): 3.6 min on 16 vCPUs (AMD EPYC).", "r²SCAN single point with independent-particle optics, 2 runs (16 atoms, 168 k-points, spin-polarised): 23 s (1 k-point for the optics, 32 empty bands) and 11 min (59 empty bands) on 16 vCPUs.", "Together these used 4.1 vCPU-hours."]}}